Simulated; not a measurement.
{"formula": "K2MnZr3S8", "space_group": "R3m", "property": "effective masses", "method": {"name": "r²SCAN+rVV10 without spin–orbit coupling or phonons, as the bare bands' conductivity masses, averaged over each edge's carriers at 300 K", "program": "The DFT code and BoltzTraP2 26.3.1", "known_error": "We have no test on magnets, whose masses depend strongly on the functional."}, "notes": ["A carrier's mass is the harmonic mean over directions.", "The distance to the next band is the least at one k-point, among the states within 0.1 eV of the edge.", "The masses are averaged over magnetic domains.", "The moments are held in their order, which a real crystal may have lost at 300 K. Another order, even of nearly the same energy, can halve or double a heavy mass.", "Values are capped at 50 mₑ. A heavier mass is only rough, and the interpolation's noise can make it far too light.", "The remaining notes are on the crystal's structure and ground state.", "Without a U, the gap in r²SCAN+rVV10 of a compound with moments on an open d shell can be several times too narrow.", "r²SCAN+rVV10 can choose the wrong magnetic order, or give one to a crystal that really has none."], "caution": "Some of these results are doubtful; see the notes after them.", "structure": {"cell": {"a": 7.421, "c": 23.471}, "sites": [["K", "3a", 0, 0, 0], ["K", "3a", 0, 0, 0.3486], ["Mn", "3a", 0, 0, 0.5045], ["Zr", "9b", 0.1642, 0.8358, 0.8321], ["S", "3a", 0, 0, 0.2243], ["S", "3a", 0, 0, 0.769], ["S", "9b", 0.165, 0.835, 0.1055], ["S", "9b", 0.1698, 0.8302, 0.5608]], "relaxed_in": "r²SCAN+rVV10", "starting_structure": "a calculated one from the Alexandria database"}, "values": {"electron_mass_mₑ": 1.0, "electron_masses_by_direction_mₑ": {"in the ab plane": 0.69, "along c": 13}, "electron_density_of_states_mass_mₑ": 2.1, "effective_density_of_conduction_states_at_300_K_per_cm3": 7.6e+19, "distance_to_the_next_conduction_band_of_its_spin_eV": 0.0, "hole_mass_mₑ": 2.3, "hole_masses_by_direction_mₑ": {"in the ab plane": 1.6, "along c": "over 50"}, "hole_density_of_states_mass_mₑ": 4.9, "effective_density_of_valence_states_at_300_K_per_cm3": 2.8e+20, "distance_to_the_next_valence_band_of_its_spin_eV": 0.19}, "ground_state": {"method": "r²SCAN+rVV10", "program": "dft", "energy_above_hull_meV_per_atom": 21, "magnetic_order": "antiferromagnetic"}, "notes_on_the_results": {"notes": ["Holes: 1.55 mₑ in the ab plane and 120 along c, with a harmonic mean of 2.31. Their density-of-states mass, with all bands and valleys, is 4.93 mₑ. At the edge's own wavevector, the next band of its spin lies 0.40 eV lower. Among the states within 0.1 eV of the edge, that vertical distance falls to about 0.19 eV.", "The gap of these bands, 0.80 eV, is well under HSE06's, 1.61, so their edges may be other states than the real ones, or have other shapes.", "The magnetic cell is twice as large as the crystal's primitive cell. That folds the bands, so the next band can be the same one, brought from another wavevector."]}, "run_times": {"this_property": ["r²SCAN+rVV10 single point with band energies, 6 runs (28 atoms, 64 k-points, spin-polarised): from 54 s (bands at 25 k-points) to 7.2 min (bands at 320 k-points) on 16 vCPUs (Intel Xeon), summing to 26 min.", "BoltzTraP2, band interpolation and Boltzmann transport (28 atoms, 12 bands, 525 irreducible k-points): 10 s on 4 vCPUs (AMD EPYC).", "Together these used 7.0 vCPU-hours."]}}